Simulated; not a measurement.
{"formula": "RbAlCl4", "space_group": "Pnma", "property": "band gap", "method": {"name": "HSE06, without phonons or spin–orbit coupling, but for the values that name the coupling", "program": "dft"}, "values": {"band_gap_eV": 6.86, "gap_type": "direct", "valence_top_at": "Γ", "conduction_bottom_at": "Γ", "least_direct_gap_eV": 6.86, "band_gap_with_spin_orbit_eV": 6.86}, "structure": {"cell": {"a": 10.961, "b": 6.966, "c": 9.16}, "sites": [["Rb", "4c", 0.1826, 0.25, 0.1771], ["Al", "4c", 0.0696, 0.25, 0.6892], ["Cl", "4c", 0.2278, 0.25, 0.5526], ["Cl", "4c", 0.4035, 0.25, 0.933], ["Cl", "8d", 0.0774, 0.002, 0.8276]], "relaxed_in": "r²SCAN+rVV10", "starting_structure": "a calculated one from the Materials Project"}, "ground_state": {"method": "r²SCAN+rVV10", "program": "dft", "energy_above_hull_meV_per_atom": 0, "band_gap_eV": 6.12, "magnetic_order": "none"}, "notes_on_the_results": {"notes": ["Spin–orbit coupling doesn't change the gap in r²SCAN on this structure, and so is taken not to change HSE06's."], "on_the_method": {"known_error": "In our tests on 19 halides to which it gave over 6 eV, HSE06 was 2 eV narrower than the measured gap on average."}}, "run_times": {"this_property": ["HSE06 single point with band energies (24 atoms, 12 k-points, bands at 6 k-points): 26 s on 32 vCPUs (AMD EPYC).", "r²SCAN single point (24 atoms, 16 k-points): 24 s on 4 vCPUs (Intel Xeon).", "r²SCAN single point (24 atoms, 60 k-points): 12 s on 16 vCPUs (Intel Xeon).", "r²SCAN single point with band energies (24 atoms, 16 k-points, bands at 40 k-points): 17 s on 16 vCPUs (Intel Xeon).", "r²SCAN single point with band energies (24 atoms, 16 k-points, bands at 4 k-points): 26 s on 4 vCPUs (Intel Xeon).", "r²SCAN+SOC single point with band energies (24 atoms, 16 k-points, with a search for the band edges over many further k-points): 68 s on 16 vCPUs (Intel Xeon).", "Together these used 43 vCPU-minutes.", "Of these, the runs added for a study of the band edges with spin–orbit coupling (methods run: r²SCAN, r²SCAN+SOC) used 29 vCPU-minutes.", "A calculation may also rest on runs that weren't added for it."]}}